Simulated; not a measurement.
{"step": "H in the O vacancy + H on a nearby anion → the vacancy + H₂, in a cell of charge +2", "site": "a vacancy of O", "place": "2.0 Å into the amorphous HfO₂ from interface 1, amorphous In₃GaZn₂O₈ under amorphous HfO₂", "stack": "amorphous HfO₂ on amorphous In₃GaZn₂O₈", "series": ["the reactions of one O vacancy (at O193, a vacancy of O) in a stack of amorphous HfO₂ on amorphous In₃GaZn₂O₈, by the reagent", "the step H in the O vacancy + H on a nearby anion → the vacancy + H₂, in a cell of charge +2, at the O vacancy of amorphous HfO₂ in a stack of amorphous HfO₂ on amorphous In₃GaZn₂O₈, by its depth at interface 1, amorphous In₃GaZn₂O₈ under amorphous HfO₂", "H in the O vacancy + H on a nearby anion → the vacancy + H₂, in a cell of charge +2, at the vacancy that O193 leaves in a stack of amorphous HfO₂ on amorphous InGa₃Zn₂O₈, and in stacks made from the same glass, by the channel's share of In among In and Ga"], "model": "The clean cell has 260 atoms and is 11.0 × 11.0 Å in the plane. It repeats 14 Å of amorphous In₃GaZn₂O₈ and 12 Å of amorphous HfO₂, with no vacuum. The periodic stack has 14 Å of amorphous In₃GaZn₂O₈ and 12 Å of amorphous HfO₂, with two abrupt interfaces and no hydrogen. Both glasses were melted and quenched together, with walls to keep their cations from mixing, on the learned potential NEP89, and then annealed on the learned potential PET-MAD, while a restraint kept the layers from polarising along the normal. This one was chosen from 8 that r²SCAN relaxed, by their energies, gaps, built-in fields and odd coordinations. It was quenched as InGaZnO₄, and In then replaced half of the Ga, evenly in depth and on the sites with more neighbours. r²SCAN aged it by keeping whichever of 812 local disturbances lowered it, and relaxed its atoms and its period at a fixed area. The glass rearranged on that replacement, with atoms moving by up to 2.3 Å, so a site may have other neighbours than in the InGaZnO₄ stack. The disorder of so small a cell leaves a built-in field of about 0.4 V/nm in the amorphous In₃GaZn₂O₈, in r²SCAN. It is one model of many possible local structures.", "method": "Plane-wave PAW DFT in our DFT code, with waves that fade out about a cutoff of 510 eV and end at 561, the one k-point (¼, ¼, ¼) and 0.01 eV of Gaussian smearing. A model of springs sketched routes for this step, with its possible partners and the sides from which they meet. A learned potential followed those, and proposed 3 routes. The meta-GGA r²SCAN took a single point at each one's top, and relaxed the ends of each, with all atoms free in a fixed lattice. It ran a climbing-image nudged elastic band of five inner images on 2 of them, and the one with about the lowest top is given, with a preference for the named bonds and for low ends. The screened hybrid HSE06 then relaxed that route's ends and band again. The values in the double range-separated hybrid HISS are single points on HSE06's structures. A charge's periodic images are removed by this study's own solution of Komsa and Pasquarello's model for layered dielectrics. A band edge is the bulk's in the same functional, lined up by the potential in its layer. Every functional's start, top and end were solved with a search for lower electronic states. This is one step at one site of one model, and another mechanism can be lower. The energies have no vibrations, tunnelling or temperature.", "known_errors": "Against 10 measured activation energies of H₂'s reaction with dangling bonds and of the H's loss, with zero-point terms, HSE06 was 0.35 eV off on average (16% of their size). That missed our marks, but beat predicting no change between like cases. The others' mean misses were: HISS 0.36 eV (17%), r²SCAN 0.39 eV (18%). At the Si and Ge of a channel, its barriers counted from H₂ in the gas were on average 0.33 eV too low (21%), and its energies to free an H atom 0.48 eV too high (18%). Some of the measured barriers count from H₂ dissolved in the oxide, which could move that first error by 0.1 eV (6%) either way. Those are all in Si, SiGe, SiC or SiO₂, and no other material's, passivant's or step's energy was checked. In 162 cases drawn at random, a wider search from another seed found a top over 0.1 eV lower in r²SCAN for 11, by up to 1.05 eV (65% of its barrier). In 124 cases, VASP's r²SCAN barrier on the same structures differed by 0.01 eV on average (0.9%).", "conventions": "The reaction energy is the end's less the start's. Each is this route's own local minimum, with the reactants or the products side by side, and their lowest form can lie well under it. Atoms keep their numbers in the clean stack, but for added ones and the site's own H, which follow those, and z runs across the layers. Each near atom is given in one periodic image, so a bond may cross the cell's edge. An IAO charge is an atom's charge in our DFT code's intrinsic atomic orbitals. This thin cell's gap is wider than the bulk's, so it can hold a carrier on atoms that it would leave in a thick layer.", "bonds_in_HSE06": {"broken": ["Zn51–O113", "Zn57–H261", "O88–H262", "Hf144–H261"], "formed": ["Zn57–O113", "Hf179–H262", "H261–H262"]}, "barrier_eV": {"HSE06": 0.51, "HISS": 0.42, "r²SCAN": 0.47}, "reverse_barrier_eV": {"HSE06": 0.26, "HISS": 0.26, "r²SCAN": 0.25}, "reaction_energy_eV": {"HSE06": 0.26, "HISS": 0.17, "r²SCAN": 0.22}, "agreement_of_the_functionals": {"spread_of_the_barrier": "0.09 eV, or 18% of HSE06's barrier", "all_give_the_reaction_energy_one_sign": true}, "paths": {"HSE06": {"distance_along_it_angstrom": [0.0, 0.8, 1.64, 2.18, 2.91, 3.78, 4.61], "uncorrected_energy_eV": [0.0, 0.12, 0.15, 0.15, 0.28, 0.53, 0.28], "lengths_angstrom": {"Zn51–O113": [2.01, 2.12, 2.73, 3.11, 3.17, 3.19, 3.17], "Zn57–O113": [2.66, 2.32, 2.09, 2.04, 2.04, 2.05, 2.04], "Zn57–H261": [1.71, 1.93, 2.5, 2.66, 2.6, 2.64, 2.83], "O88–H262": [0.97, 0.97, 1.0, 1.03, 1.75, 2.39, 2.49], "Hf144–H261": [2.33, 2.76, 3.14, 3.23, 3.09, 2.79, 3.53], "Hf178–H261": [2.61, 2.82, 3.01, 3.08, 3.03, 2.56, 2.63], "Hf179–H261": [2.73, 2.28, 1.96, 1.93, 2.13, 2.21, 2.27], "Hf179–H262": [2.76, 2.7, 2.65, 2.6, 2.28, 2.17, 2.13], "H261–H262": [2.32, 1.69, 1.35, 1.22, 0.78, 0.74, 0.77]}}, "r²SCAN": {"distance_along_it_angstrom": [0.0, 0.85, 1.62, 2.27, 3.11, 3.92, 4.74], "uncorrected_energy_eV": [0.0, 0.14, 0.21, 0.17, 0.23, 0.48, 0.23], "lengths_angstrom": {"Zn51–O113": [2.0, 2.11, 2.56, 3.11, 3.15, 3.17, 3.16], "Zn57–O113": [2.68, 2.32, 2.11, 2.04, 2.05, 2.05, 2.04], "Zn57–H261": [1.68, 1.84, 2.48, 2.68, 2.61, 2.65, 2.83], "O88–H262": [0.97, 0.98, 1.01, 1.04, 1.79, 2.39, 2.5], "Hf144–H261": [2.33, 2.82, 3.11, 3.27, 3.02, 2.79, 3.52], "Hf178–H261": [2.59, 2.84, 2.98, 3.08, 3.02, 2.56, 2.62], "Hf179–H261": [2.76, 2.33, 1.97, 1.93, 2.14, 2.21, 2.28], "Hf179–H262": [2.76, 2.71, 2.64, 2.6, 2.27, 2.17, 2.14], "H261–H262": [2.33, 1.66, 1.32, 1.2, 0.77, 0.74, 0.77]}}}, "hydrogen's_vibrations_in_r²SCAN": {"moving_atoms_with_all_others_held": ["H261", "H262"], "harmonic_modes_per_cm": {"start": [729, 787, 929, 1007, 1292, 3451], "top": ["606i", 479, 548, 907, 997, 4326], "end": [522, 584, 806, 897, 1179, 3853]}, "zero_point_energy_to_add_eV": {"barrier": {"H": -0.058, "D": -0.041}, "reverse_barrier": {"H": -0.036, "D": -0.026}, "reaction_energy": {"H": -0.022, "D": -0.016}}}, "rates": {"about": "Estimates as (kT/h) exp(−barrier/kT), with any zero-point term above, and with no entropy or tunnelling. They are for atoms that already lie as at that end, so the supply of a reactant isn't in them. A barrier under 0.15 eV has none, nor has a path with no top between its ends, or an end that is held or that lies over a dip. The isotope ratio is from the harmonic partition functions of the modes above. An error of 0.1 eV is a factor of 18 at 125 °C, and of 6 at 400 °C.", "forward at 125 °C": {"log10_per_second": {"HSE06": 7.2, "HISS": 8.3, "r²SCAN": 7.7}, "spread_in_decades": 1.1, "rate_over_that_with_D_for_every_moving_H": 1.5}, "forward at 400 °C": {"log10_per_second": {"HSE06": 9.8, "HISS": 10.4, "r²SCAN": 10.1}, "spread_in_decades": 0.6, "rate_over_that_with_D_for_every_moving_H": 1.3}, "reverse at 125 °C": {"log10_per_second": {"HSE06": 10.1, "HISS": 10.1, "r²SCAN": 10.2}, "spread_in_decades": 0.1, "rate_over_that_with_D_for_every_moving_H": 1.4}, "reverse at 400 °C": {"log10_per_second": {"HSE06": 11.5, "HISS": 11.5, "r²SCAN": 11.5}, "spread_in_decades": 0.0, "rate_over_that_with_D_for_every_moving_H": 1.3}}, "electrons_in_HSE06": {"gap of amorphous In₃GaZn₂O₈, eV": 2.26, "start": {"iao_charges": {"H261": -0.45, "H262": 0.36, "Zn57": 1.47, "Hf144": 1.51, "Hf179": 1.52, "Hf178": 1.49, "O88": -0.76}, "localised orbitals over the valence edge of amorphous In₃GaZn₂O₈": [{"eV": -0.61, "spin": "both", "filling": 1.0, "largest_shares": {"H261": 0.19, "O113": 0.14, "O209": 0.07, "Zn57": 0.04}}, {"eV": 4.73, "spin": "both", "filling": 0.0, "largest_shares": {"Hf144": 0.1, "Hf178": 0.09, "H261": 0.06, "Hf179": 0.05}}]}, "top": {"iao_charges": {"H261": 0.05, "H262": 0.03, "Zn57": 1.51, "Hf144": 1.58, "Hf179": 1.5, "Hf178": 1.48, "O88": -0.8}}, "end": {"iao_charges": {"H261": 0.09, "H262": -0.02, "Zn57": 1.51, "Hf144": 1.58, "Hf179": 1.5, "Hf178": 1.49, "O88": -0.8}}}, "ends_in_HSE06": {"start": [{"atom": "H261", "bonds_angstrom": {"Zn57": 1.71, "Hf144": 2.333}, "bond_angles_degrees": [108.7]}, {"atom": "H262", "bonds_angstrom": {"O88": 0.97}}, {"atom": "Zn57", "bonds_angstrom": {"H261": 1.71, "O85": 1.892, "O117": 2.026, "O73": 2.063}, "bond_angles_degrees": [80.9, 100.1, 103.9, 109.5, 114.2, 132.6]}, {"atom": "Hf144", "bonds_angstrom": {"O237": 1.991, "O113": 2.054, "O128": 2.112, "O91": 2.114, "O212": 2.172, "H261": 2.333, "O195": 2.434}}, {"atom": "Hf179", "bonds_angstrom": {"O128": 2.048, "O190": 2.054, "O129": 2.138, "O127": 2.152, "O187": 2.17, "O140": 2.257, "O97": 2.58}}, {"atom": "Hf178", "bonds_angstrom": {"O242": 1.931, "O137": 2.022, "O113": 2.074, "O97": 2.161, "O88": 2.174, "O252": 2.377}}, {"atom": "O88", "bonds_angstrom": {"H262": 0.97, "Hf178": 2.174, "Hf164": 2.268, "Hf163": 2.311}, "bond_angles_degrees": [82.2, 90.2, 94.0, 113.7, 129.4, 136.8]}], "end": [{"atom": "H261", "bonds_angstrom": {"H262": 0.772}}, {"atom": "H262", "bonds_angstrom": {"H261": 0.772, "Hf179": 2.133}, "bond_angles_degrees": [90.3]}, {"atom": "Zn57", "bonds_angstrom": {"O85": 1.878, "O117": 1.95, "O113": 2.043, "O73": 2.101}, "bond_angles_degrees": [82.0, 98.1, 102.3, 114.3, 129.2, 130.4]}, {"atom": "Hf144", "bonds_angstrom": {"O237": 2.009, "O113": 2.014, "O128": 2.077, "O91": 2.084, "O212": 2.169, "O195": 2.341}}, {"atom": "Hf179", "bonds_angstrom": {"O128": 2.065, "O190": 2.094, "O127": 2.124, "H262": 2.133, "O187": 2.162, "O129": 2.165, "O140": 2.201, "O97": 2.669}}, {"atom": "Hf178", "bonds_angstrom": {"O242": 1.96, "O137": 2.028, "O88": 2.04, "O113": 2.07, "O97": 2.186, "O252": 2.267}}, {"atom": "O88", "bonds_angstrom": {"Hf178": 2.04, "Hf164": 2.101, "Hf163": 2.187}, "bond_angles_degrees": [92.3, 130.3, 135.6]}]}, "near_atoms_in_HSE06_angstrom": {"start": {"H262": [-0.49, -1.03, 1.07], "H261": [-0.06, -0.38, -1.11], "O190": [0.95, 1.69, 0.15], "Hf179": [2.03, -0.01, 0.59], "O88": [-1.11, -1.74, 0.85], "O73": [-2.25, 1.42, -0.22], "O127": [0.85, -0.73, 2.24], "Hf168": [-0.83, 2.23, 1.08], "O113": [-0.49, -2.06, -2.74], "Zn57": [-1.6, 0.11, -1.67], "O248": [-1.49, 0.57, 2.2], "O128": [2.51, -0.61, -1.3], "O97": [1.28, -2.45, 0.28], "Hf164": [-2.94, -0.44, 1.11], "Hf178": [-0.49, -2.94, -0.86], "Hf144": [1.25, -0.98, -2.96], "O117": [-3.02, -1.05, -0.81], "O237": [0.8, 0.92, -3.36], "Hf163": [0.31, -2.96, 2.22], "O140": [2.67, 1.08, 2.46], "O129": [3.69, 1.24, 0.06], "Hf153": [-0.55, -0.29, 3.9], "O187": [3.37, -1.44, 1.52], "O202": [-1.13, -2.13, 3.39], "O85": [-2.17, 1.02, -3.22], "O242": [0.63, -4.34, -1.57], "O137": [-2.36, -3.71, -0.79], "O252": [-0.61, -4.45, 0.97], "O221": [-3.83, -1.82, 2.06], "O91": [2.4, -2.72, -3.27], "O195": [3.37, -0.17, -3.82], "O212": [1.05, -1.38, -5.08], "Zn51": [-1.73, -2.4, -4.29]}, "top, those over 0.1 Å from the start": {"H262": [0.0, 0.0, 0.0], "H261": [0.24, -0.56, -0.43], "O190": [1.03, 1.77, 0.19], "O88": [-1.16, -1.88, 0.9], "O73": [-2.14, 1.31, -0.26], "O113": [-0.45, -1.46, -2.14], "Zn57": [-1.92, -0.05, -1.86], "Hf164": [-2.76, -0.59, 1.17], "Hf178": [-0.6, -2.97, -0.72], "O117": [-3.11, -1.12, -0.76], "O85": [-2.27, 1.02, -3.36], "O242": [0.52, -4.22, -1.73], "O137": [-2.44, -3.81, -0.86], "O212": [0.95, -1.43, -5.05], "Zn51": [-2.14, -2.51, -4.62]}, "end, those over 0.1 Å from the start": {"H262": [0.14, -0.05, -0.27], "H261": [-0.11, -0.56, 0.25], "O190": [1.05, 1.78, 0.16], "O88": [-1.14, -1.84, 0.89], "O73": [-2.15, 1.32, -0.28], "O113": [-0.46, -1.45, -2.14], "Zn57": [-1.92, -0.04, -1.86], "Hf164": [-2.79, -0.57, 1.17], "Hf178": [-0.58, -2.96, -0.72], "O117": [-3.12, -1.11, -0.75], "O85": [-2.27, 1.02, -3.36], "O242": [0.53, -4.21, -1.74], "O137": [-2.43, -3.8, -0.85], "O212": [0.94, -1.42, -5.04], "Zn51": [-2.14, -2.51, -4.62]}}, "other_routes_in_r²SCAN": ["Its top lies 0.23 eV over the given one's."], "run_times": ["r²SCAN relaxation in our DFT code (260 atoms): 135 s on 16 vCPUs (AMD EPYC).", "r²SCAN single point with a search for lower states in our DFT code, 4 runs (260 to 261 atoms): 171 to 265 s each on 32 vCPUs (AMD EPYC).", "sketches of the reaction's routes from a model of springs: 5 s on 2 vCPUs (AMD EPYC).", "searches for saddles and their ends with a learned potential, and not DFT (261 atoms): 35 s on one shared H100.", "r²SCAN single point in our DFT code, 3 runs (261 atoms): 81 to 104 s each on 16 vCPUs (AMD EPYC, Intel Xeon).", "r²SCAN relaxation of a reaction's end in our DFT code, 6 runs (261 atoms): 217 to 303 s each on 16 vCPUs (AMD EPYC, Intel Xeon).", "r²SCAN elastic band in our DFT code, 2 runs (261 atoms): 753 to 758 s each on 32 vCPUs (AMD EPYC).", "HSE06 relaxation in our DFT code (260 atoms): 35 s on one H200.", "HSE06 single point with a search for lower states in our DFT code (260 atoms): 1,199 s on 32 vCPUs (AMD EPYC).", "HSE06 relaxation of a reaction's end in our DFT code, 2 runs (261 atoms): 23 to 33 s each on one H200.", "HSE06 elastic band in our DFT code (261 atoms): 159 s on one H200.", "HSE06 single point with a search for lower states in our DFT code, 3 runs (261 atoms): 59 to 69 s each on one H200.", "HISS single point with a search for lower states in our DFT code, 3 runs (261 atoms): 87 to 101 s each on one H200.", "HISS single point with a search for lower states in our DFT code (260 atoms): 1,479 s on 32 vCPUs (AMD EPYC).", "r²SCAN displacements of hydrogen in our DFT code, 3 runs (261 atoms): 734 to 834 s each on 16 vCPUs (AMD EPYC, Intel Xeon)."]}